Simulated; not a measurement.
{"formula": "Si", "space_group": "P6_3/mmc", "property": "point defect", "of": {"defect": "interstitial Si"}, "method": {"name": "HSE06 supercell at one k-point, with the atoms held where r²SCAN left them after a search in PBEsol, and corrected for its size", "program": "VASP 6.6.1, with our DFT code for the band gap and the permittivities, and pydefect 0.10.1 for the correction", "known_error": "This sort of defect wasn't checked systematically, but donors' levels deeper than 0.1 eV were 0.3 eV from measured ones on average, and anion vacancies' 0.5 eV."}, "notes": ["Charges from +4 to −2 were calculated, in a supercell of 48 atoms whose images lie 9.9 Å apart. There, at one mean-value k-point, away from Γ, VASP relaxed 29 defect structures with PBEsol, and then, with r²SCAN, the best at each charge that the defect held. A relaxation stops, often at its first step in the second functional, once it is predicted to gain under 4 meV more in the first or 8 meV in the second, and that gain is counted. One that runs out of steps may have up to 50 meV left. The size correction (after Kumagai and Oba) uses a static permittivity of 11.4 to 12.3 by axis.", "Only the nearest neighbours are listed, so longer bonds may be left out."], "caution": "Some of these results are doubtful; see the notes after them.", "values": {"host_band_gap_eV": 0.97, "stable_charges": [2, 0], "further_charges_may_be_stable": true, "transition_levels": [{"charges": "+2/0", "above_valence_band_eV": 0.29, "below_conduction_band_eV": 0.69}]}, "structure": {"cell": {"a": 3.833, "c": 6.341}, "sites": [["Si", "4f", "1/3", "2/3", 0.0631]], "relaxed_in": "r²SCAN", "starting_structure": "a calculated one from the Materials Project"}, "ground_state": {"method": "r²SCAN", "program": "our DFT code", "energy_above_hull_meV_per_atom": 13, "magnetic_order": "none"}, "notes_on_the_results": {"notes": ["VASP then ran HSE06 on four of the defect's structures and on the perfect cell, with the atoms held. Those are the states that were stable in r²SCAN or might become so, and the hybrid hasn't tested any other charge. The valence-band top is the perfect cell's highest level, moved by r²SCAN's step from its k-point to the true top, and the gap of 1.0 eV is HSE06's by our DFT code.", "As the Fermi level rises through the gap, the defect's charge goes from +2 to 0. (+2/0) lies 0.29 eV above the valence-band top and 0.69 eV below the conduction-band bottom. It takes more than one electron at once, but there the charge +1 lies 0.07 eV higher, so near that a negative U isn't shown. No negative state was found to be stable in the gap (though the crossing (0/−1) lies only 0.08 eV inside the conduction band).", "Counting from the valence-band top, the study from r²SCAN's energies, in the same gap, has (+2/0) at 0.33 eV.", "At a charge of +2, it has 12 Si at 2.56 to 3.00 Å. At a charge of 0, it has 6 Si at 2.33 to 2.84 Å, and one Si atom has moved 1.5 Å away from it.", "That near the valence-band top, and at so high a charge, (+2/0) may not lie in the gap at all, given the error of the correction for the cell's size.", "The remaining notes are on the crystal's structure and ground state.", "Another structure of this formula, a measured one (COD 4104917) in space group Fd-3m, lies 13 meV per atom below the crystal.", "At its size, the gap in r²SCAN is typically 20 to 40% too narrow, by our tests, and can be under half the real one."]}, "run_times": {"this_property": ["Our DFT code, r²SCAN single point (4 atoms, 144 k-points): 10 s on 4 vCPUs (Intel Xeon).", "Our DFT code, HSE06 single point with band energies (4 atoms, 245 k-points, bands at 2 k-points): 12 s on 16 vCPUs (AMD EPYC).", "Our DFT code, r²SCAN single point with band energies (4 atoms, 320 k-points, bands at 4 k-points): 13 s on 4 vCPUs (Intel Xeon).", "Our DFT code, r²SCAN DFPT Γ-point phonons, permittivity and Born charges with their ground state (4 atoms, 320 k-points, 1,568-point k-mesh for the density and further k-points of its own for the field's response): 2.9 min on 4 vCPUs (Intel Xeon).", "pydefect, finite-size charge corrections, 29 runs: 1 to 3 s each on 4 vCPUs, summing to 61 s.", "Its runs, timed or not, include those on the perfect crystal, and the semilocal search for the defect's structures."]}}